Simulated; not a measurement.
{"series": "Core levels of the products of the adsorption of aldehydes and ketones on α-cristobalite SiO₂(101) with 2.4 OSiMe₃ and 2.4 OH per nm²", "what_changes": "the groups on the carbonyl", "about": "These values are gathered from the members' own records, and the series may have further members that aren't given here. A pair of members is compared in the methods that have both. The methods disagree on it if two put it in opposite orders, each by more than any stated margin, and it's otherwise too close to tell if one is within that margin. Signs are counted likewise. A percentage is null where the mean size is within the margin. Agreement between methods doesn't show that they're right.", "quantities": [{"quantity": "O 1s binding energy from the clean face's vacuum level, in eV", "methods_and_checks": ["Plane-wave PAW DFT in VASP 6.6.1, as the difference of total energies with and without a core hole, corrected on a surface for the hole's periodic images. Each functional takes the same structure, which r²SCAN+rVV10 in our DFT code relaxed, mostly from a learned potential's proposal. Each element's binding energies are tied to one measured line, so the functionals' agreement on their size shows little, and it's their changes between members that test them. The runs have a frozen core, and on our test molecules r²SCAN's 2p shifts of Al, Si, P and S were on average 6 to 7% larger than all-electron PySCF's, by up to 0.6 eV, and some metals' were off by as large a share or more. A small shift whose initial- and final-state parts nearly cancel can be off by a larger one. A member with unlike atoms of an element gives the sort that its note names. Unless the quantity names an element, that atom can be of another element from one member to the next, as the one that binds comes first. Outside metals each face has its own zero, its vacuum level, so a change of binding energy between faces includes that of their potentials, and spectra wouldn't show it as it stands. Members can differ in their site and coverage, and their own records have the known errors."], "members": [{"member": "HCHO", "note": "1s of O in CH2O, bonded to C, and to Si of the surface; its sort is unchecked against measurements", "r²SCAN": 537.18, "HSE06": 537.14, "PBEsol": 537.24}, {"member": "MeCHO", "note": "1s of O in C2H4O, bonded to C, and to Si of the surface; its sort is unchecked against measurements", "r²SCAN": 536.95, "HSE06": 536.91, "PBEsol": 537.02}, {"member": "acetone", "note": "1s of O in C3H6O, bonded to C, and to Si of the surface; its sort is unchecked against measurements", "r²SCAN": 536.27, "HSE06": 536.22, "PBEsol": 536.34}, {"member": "butanal", "note": "1s of O in C4H8O, bonded to C, and to Si of the surface; its sort is unchecked against measurements", "r²SCAN": 536.49, "HSE06": 536.45, "PBEsol": 536.56}, {"member": "benzaldehyde", "note": "1s of O in C7H6O, bonded to C, and to Si of the surface; its sort is unchecked against measurements", "r²SCAN": 536.55, "HSE06": 536.51, "PBEsol": 536.61}], "agreement": {"margin": 0.1, "all methods": {"on_each_member's_sign": {"agree": 5, "disagree": 0}, "on_each_pair's_order": {"agree": 9, "disagree": 0, "too_close_to_tell": 1}}, "HSE06 against r²SCAN": {"on_each_member's_sign": {"agree": 5, "disagree": 0}, "on_each_pair's_order": {"agree": 9, "disagree": 0, "too_close_to_tell": 1}, "mean_difference": -0.042, "mean_absolute_difference_as_percent_of_the_mean_size": 0.0, "mean_absolute_difference_in_changes_between_members_as_percent_of_their_mean_size": 0.9}, "PBEsol against r²SCAN": {"on_each_member's_sign": {"agree": 5, "disagree": 0}, "on_each_pair's_order": {"agree": 9, "disagree": 0, "too_close_to_tell": 1}, "mean_difference": 0.066, "mean_absolute_difference_as_percent_of_the_mean_size": 0.0, "mean_absolute_difference_in_changes_between_members_as_percent_of_their_mean_size": 1.3}}}, {"quantity": "shift of the named atom's line from the free molecule's, in eV", "methods_and_checks": ["Plane-wave PAW DFT in VASP 6.6.1, as the difference of total energies with and without a core hole, corrected on a surface for the hole's periodic images. Each functional takes the same structure, which r²SCAN+rVV10 in our DFT code relaxed, mostly from a learned potential's proposal. Each element's binding energies are tied to one measured line, so the functionals' agreement on their size shows little, and it's their changes between members that test them. The runs have a frozen core, and on our test molecules r²SCAN's 2p shifts of Al, Si, P and S were on average 6 to 7% larger than all-electron PySCF's, by up to 0.6 eV, and some metals' were off by as large a share or more. A small shift whose initial- and final-state parts nearly cancel can be off by a larger one. A member with unlike atoms of an element gives the sort that its note names. Unless the quantity names an element, that atom can be of another element from one member to the next, as the one that binds comes first. Outside metals each face has its own zero, its vacuum level, so a change of binding energy between faces includes that of their potentials, and spectra wouldn't show it as it stands. Members can differ in their site and coverage, and their own records have the known errors."], "members": [{"member": "HCHO", "note": "1s of O in CH2O, bonded to C, and to Si of the surface; counted from free HCHO's O bonded to C; its sort is unchecked against measurements", "r²SCAN": -2.27, "HSE06": -2.29, "PBEsol": -2.37}, {"member": "MeCHO", "note": "1s of O in C2H4O, bonded to C, and to Si of the surface; counted from free MeCHO's O bonded to C; its sort is unchecked against measurements", "r²SCAN": -1.5, "HSE06": -1.55, "PBEsol": -1.55}, {"member": "acetone", "note": "1s of O in C3H6O, bonded to C, and to Si of the surface; counted from free acetone's O bonded to C; its sort is unchecked against measurements", "r²SCAN": -1.51, "HSE06": -1.57, "PBEsol": -1.55}, {"member": "butanal", "note": "1s of O in C4H8O, bonded to C, and to Si of the surface; counted from free butanal's O bonded to C; its sort is unchecked against measurements", "r²SCAN": -1.71, "HSE06": -1.75, "PBEsol": -1.73}, {"member": "benzaldehyde", "note": "1s of O in C7H6O, bonded to C, and to Si of the surface; counted from free benzaldehyde's O bonded to C; its sort is unchecked against measurements", "r²SCAN": -0.85, "HSE06": -0.89, "PBEsol": -0.89}], "agreement": {"margin": 0.1, "all methods": {"on_each_member's_sign": {"agree": 5, "disagree": 0}, "on_each_pair's_order": {"agree": 9, "disagree": 0, "too_close_to_tell": 1}}, "HSE06 against r²SCAN": {"on_each_member's_sign": {"agree": 5, "disagree": 0}, "on_each_pair's_order": {"agree": 9, "disagree": 0, "too_close_to_tell": 1}, "mean_difference": -0.042, "mean_absolute_difference_as_percent_of_the_mean_size": 2.7, "mean_absolute_difference_in_changes_between_members_as_percent_of_their_mean_size": 3.0}, "PBEsol against r²SCAN": {"on_each_member's_sign": {"agree": 5, "disagree": 0}, "on_each_pair's_order": {"agree": 9, "disagree": 0, "too_close_to_tell": 1}, "mean_difference": -0.05, "mean_absolute_difference_as_percent_of_the_mean_size": 3.2, "mean_absolute_difference_in_changes_between_members_as_percent_of_their_mean_size": 5.6}}}, {"quantity": "C 1s binding energy from the clean face's vacuum level, in eV", "methods_and_checks": ["Plane-wave PAW DFT in VASP 6.6.1, as the difference of total energies with and without a core hole, corrected on a surface for the hole's periodic images. Each functional takes the same structure, which r²SCAN+rVV10 in our DFT code relaxed, mostly from a learned potential's proposal. Each element's binding energies are tied to one measured line, so the functionals' agreement on their size shows little, and it's their changes between members that test them. The runs have a frozen core, and on our test molecules r²SCAN's 2p shifts of Al, Si, P and S were on average 6 to 7% larger than all-electron PySCF's, by up to 0.6 eV, and some metals' were off by as large a share or more. A small shift whose initial- and final-state parts nearly cancel can be off by a larger one. A member with unlike atoms of an element gives the sort that its note names. Unless the quantity names an element, that atom can be of another element from one member to the next, as the one that binds comes first. Outside metals each face has its own zero, its vacuum level, so a change of binding energy between faces includes that of their potentials, and spectra wouldn't show it as it stands. Members can differ in their site and coverage, and their own records have the known errors."], "members": [{"member": "HCHO", "note": "1s of C in CH2O, bonded to 2 H and O, and to C of the surface; its sort is unchecked against measurements", "r²SCAN": 291.46, "HSE06": 291.49, "PBEsol": 291.4}, {"member": "MeCHO", "note": "1s of C in C2H4O, bonded to H, O and C, and to C of the surface; its sort is unchecked against measurements", "r²SCAN": 291.64, "HSE06": 291.69, "PBEsol": 291.63}, {"member": "acetone", "note": "1s of C in C3H6O, bonded to O and 2 C, and to C of the surface; its sort is unchecked against measurements", "r²SCAN": 291.21, "HSE06": 291.27, "PBEsol": 291.23}, {"member": "butanal", "note": "1s of C in C4H8O, bonded to H, O and C, and to C of the surface; its sort is unchecked against measurements", "r²SCAN": 291.09, "HSE06": 291.14, "PBEsol": 291.08}, {"member": "benzaldehyde", "note": "1s of C in C7H6O, bonded to H, O and C, and to C of the surface; its sort is unchecked against measurements", "r²SCAN": 291.35, "HSE06": 291.4, "PBEsol": 291.33}], "agreement": {"margin": 0.1, "all methods": {"on_each_member's_sign": {"agree": 5, "disagree": 0}, "on_each_pair's_order": {"agree": 8, "disagree": 0, "too_close_to_tell": 2}}, "HSE06 against r²SCAN": {"on_each_member's_sign": {"agree": 5, "disagree": 0}, "on_each_pair's_order": {"agree": 9, "disagree": 0, "too_close_to_tell": 1}, "mean_difference": 0.048, "mean_absolute_difference_as_percent_of_the_mean_size": 0.0, "mean_absolute_difference_in_changes_between_members_as_percent_of_their_mean_size": 4.4}, "PBEsol against r²SCAN": {"on_each_member's_sign": {"agree": 5, "disagree": 0}, "on_each_pair's_order": {"agree": 8, "disagree": 0, "too_close_to_tell": 2}, "mean_difference": -0.016, "mean_absolute_difference_as_percent_of_the_mean_size": 0.0, "mean_absolute_difference_in_changes_between_members_as_percent_of_their_mean_size": 12.6}}}, {"quantity": "shift from the substrate's own line, of a surface atom that the species has changed, in eV", "methods_and_checks": ["Plane-wave PAW DFT in VASP 6.6.1, as the difference of total energies with and without a core hole, corrected on a surface for the hole's periodic images. Each functional takes the same structure, which r²SCAN+rVV10 in our DFT code relaxed, mostly from a learned potential's proposal. Each element's binding energies are tied to one measured line, so the functionals' agreement on their size shows little, and it's their changes between members that test them. The runs have a frozen core, and on our test molecules r²SCAN's 2p shifts of Al, Si, P and S were on average 6 to 7% larger than all-electron PySCF's, by up to 0.6 eV, and some metals' were off by as large a share or more. A small shift whose initial- and final-state parts nearly cancel can be off by a larger one. A member with unlike atoms of an element gives the sort that its note names. Unless the quantity names an element, that atom can be of another element from one member to the next, as the one that binds comes first. Outside metals each face has its own zero, its vacuum level, so a change of binding energy between faces includes that of their potentials, and spectra wouldn't show it as it stands. Members can differ in their site and coverage, and their own records have the known errors."], "members": [{"member": "HCHO", "note": "2p3/2 of surface Si bonded to O and 2 C, and to O of the species; its sort is unchecked against measurements", "r²SCAN": -1.23, "HSE06": -1.23, "PBEsol": -1.08}, {"member": "MeCHO", "note": "2p3/2 of surface Si bonded to O and 2 C, and to O of the species; its sort is unchecked against measurements", "r²SCAN": -1.31, "HSE06": -1.31, "PBEsol": -1.16}, {"member": "acetone", "note": "2p3/2 of surface Si bonded to O and 2 C, and to O of the species; its sort is unchecked against measurements", "r²SCAN": -1.77, "HSE06": -1.78, "PBEsol": -1.62}, {"member": "butanal", "note": "2p3/2 of surface Si bonded to O and 2 C, and to O of the species; its sort is unchecked against measurements", "r²SCAN": -1.6, "HSE06": -1.6, "PBEsol": -1.45}, {"member": "benzaldehyde", "note": "2p3/2 of surface Si bonded to O and 2 C, and to O of the species; its sort is unchecked against measurements", "r²SCAN": -1.61, "HSE06": -1.61, "PBEsol": -1.46}], "agreement": {"margin": 0.1, "all methods": {"on_each_member's_sign": {"agree": 5, "disagree": 0}, "on_each_pair's_order": {"agree": 8, "disagree": 0, "too_close_to_tell": 2}}, "HSE06 against r²SCAN": {"on_each_member's_sign": {"agree": 5, "disagree": 0}, "on_each_pair's_order": {"agree": 8, "disagree": 0, "too_close_to_tell": 2}, "mean_difference": -0.002, "mean_absolute_difference_as_percent_of_the_mean_size": 0.1, "mean_absolute_difference_in_changes_between_members_as_percent_of_their_mean_size": 1.4}, "PBEsol against r²SCAN": {"on_each_member's_sign": {"agree": 5, "disagree": 0}, "on_each_pair's_order": {"agree": 8, "disagree": 0, "too_close_to_tell": 2}, "mean_difference": 0.15, "mean_absolute_difference_as_percent_of_the_mean_size": 10.0, "mean_absolute_difference_in_changes_between_members_as_percent_of_their_mean_size": 0.0}}}]}